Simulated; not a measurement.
{"formula": "Nb10Sn7", "space_group": "P-31m", "property": "Mössbauer parameters", "of": {"nucleus": "119Sn"}, "method": {"name": "r²SCAN", "program": "dft", "known_error": "In our tests its isomer shifts missed 27 measured ones by 0.12 mm/s on average, and its splittings were typically a quarter off, and too large for tin(II)."}, "notes": ["The parameters are for atoms at rest. Velocities are for the γ ray of 23.87 keV. The splitting has the sign of eQVzz, for the excited level's tabulated quadrupole moment Q of −132 mb (Stone, IAEA, INDC(NDS)-0833, 2021). A site's number counts its element's sites in the structure's order.", "The isomer shift is against CaSnO₃ or SnO₂, from the density at the nucleus by a straight line that is fitted to the measured shifts of 27 sites. How well it ranks similar crystals hasn't been tested.", "Spin–orbit coupling is left out, which can move the gradients at and beside Sn. In our tests it moved some heavy elements' by next to nothing, and Bi's in Bi₂Se₃ by over half."], "values": {"sites": {"Sn1": {"isomer_shift_mm_per_s": 1.86, "quadrupole_splitting_mm_per_s": 0.7, "Vzz_1e21_V_per_m2": -8.49, "asymmetry": 0, "Vzz_axis": "along c"}, "Sn2": {"isomer_shift_mm_per_s": 1.56, "quadrupole_splitting_mm_per_s": -0.95, "Vzz_1e21_V_per_m2": 10.4, "asymmetry": 0.78, "Vzz_axis": "towards a neighbouring Nb"}}, "mean_isomer_shift_mm_per_s": 1.61}, "structure": {"cell": {"a": 8.264, "c": 5.643}, "sites": [["Nb", "2c", "1/3", "2/3", 0], ["Nb", "2d", "1/3", "2/3", 0.5], ["Nb", "6k", 0.2631, 0, 0.29], ["Sn", "1a", 0, 0, 0], ["Sn", "6k", 0.3901, 0, 0.7641]], "relaxed_in": "r²SCAN", "starting_structure": "a guess, made by putting other elements into another crystal's structure, and relaxing or resizing it with learned potentials"}, "ground_state": {"method": "r²SCAN", "program": "dft", "energy_above_hull_meV_per_atom": 70, "magnetic_order": "none"}, "notes_on_the_results": {"notes": ["By Löwdin's projections, Sn1's valence shell holds 1.25 s and 2.84 p electrons, of which the p orbital along the axis of Vzz holds 1.02 electrons, and the two across it 0.91 each on average; Sn2's valence shell holds 1.22 s and 2.92 p electrons, of which the p orbital along the axis of Vzz holds 0.91 electrons, and the two across it 1.00 each on average. These counts move charge from anions to cations, so they compare only between sites with like neighbours, and to about 0.03 electron. In our tests an imbalance of under 0.2 electron followed the gradient poorly. In a few test crystals an s electron was worth about +3.6 mm/s of shift, and a p electron −0.4."]}, "run_times": {"this_property": ["r²SCAN single point with electric field gradients, 2 runs (17 atoms): 21 s (324 k-points) and 28 s (588 k-points) on 16 vCPUs (Intel Xeon).", "r²SCAN single point (17 atoms, 324 k-points): 14 s on 16 vCPUs (Intel Xeon).", "Together these used 17 vCPU-minutes."]}}